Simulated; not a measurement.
{"formula": "YbFe2", "space_group": "P6_3/mmc", "property": "electric field gradients and quadrupole couplings", "method": {"name": "r²SCAN", "program": "dft", "known_error": "In our tests on 74 crystals, none a known magnet or with a U, 83 quadrupole couplings lay typically 10% from the measured ones, but small ones can be far off, and in four salts with nearly degenerate d orbitals Fe's Mössbauer splittings were mostly 1.6 to 3 times too large."}, "notes": ["The gradients are for atoms at rest. Vzz is the tensor's principal value of largest size. A site's number counts its element's sites in the structure's order.", "Spin–orbit coupling is left out, which can move the gradients at and beside Yb. In our tests it moved some heavy elements' by next to nothing, and Bi's in Bi₂Se₃ by over half.", "The remaining notes are on the crystal's structure and ground state.", "r²SCAN binds trivalent Yb too weakly, by about 0.6 eV for each Yb atom beyond its usual error, and divalent YbCl₂ by 0.4, in our tests against measurement. It also puts Yb's filled 4f levels too high, which narrows the gap of a compound of divalent Yb or closes it. r²SCAN puts the magnetic metals Cr, Fe and Co too low in energy beside many of their compounds, so one that has been made can seem unstable, most of all where that element is among its competing phases.", "r²SCAN can give a metal moments that are too large, or that the real one lacks, and can choose the wrong order."], "caution": "The crystal's structure or ground state is in some doubt; see the notes after the results.", "structure": {"cell": {"a": 5.239, "c": 8.504}, "sites": [["Yb", "4f", "1/3", "2/3", 0.0613], ["Fe", "2a", 0, 0, 0], ["Fe", "6h", 0.8462, 0.6924, 0.25]], "relaxed_in": "r²SCAN", "starting_structure": "a calculated one from the Materials Project"}, "values": {"sites": {"Yb": {"Vzz_1e21_V_per_m2": null}, "Fe1": {"Vzz_1e21_V_per_m2": -6.82, "asymmetry": 0.11, "Vzz_axis": "along c"}, "Fe2": {"Vzz_1e21_V_per_m2": -3.32, "asymmetry": 0.74, "Vzz_axis": "at right angles to c"}}}, "ground_state": {"method": "r²SCAN", "program": "dft", "energy_above_hull_meV_per_atom": 126, "magnetic_order": "antiferromagnetic"}, "notes_on_the_results": {"notes": ["In 10²¹ V/m², Vzz comes out as +2.22 (asymmetry 0.59) at Yb. That isn't given as a value, since the f shell may be partly filled, and this calculation can't be relied on for which of its orbitals are filled.", "By Löwdin's projections, Fe1's d orbitals hold 6.70 electrons, and dxy + dx²−y² − (dxz + dyz)/2 − dz² is −0.09, with z along the axis of Vzz; Fe2's d orbitals hold 6.70 electrons, and dxy + dx²−y² − (dxz + dyz)/2 − dz² is 0.00, with z along the axis of Vzz. These counts move charge from anions to cations, so they compare only between sites with like neighbours, and to about 0.03 electron. A positive imbalance makes Vzz more positive, but uneven p orbitals, which aren't counted, often outweigh it.", "The gradients are those of the magnetic state, whose order, uneven filling of the orbitals or slight distortion can give a site a gradient or an asymmetry that the structure's symmetry forbids. Where it makes a site's atoms differ, the largest is given. Vzz runs from −3.32 to +2.61 at Fe2.", "The remaining notes are on the crystal's structure and ground state.", "In its magnetic order, a distortion shifts atoms by up to 0.02 Å, which is averaged out in the structure that is given.", "Spin–orbit coupling takes the ground state's density of states at the Fermi level from 1.09 to 1.71 per eV per atom. So large a change may come from a sharp peak, and is then unreliable."]}, "run_times": {"this_property": ["r²SCAN single point with electric field gradients, 2 runs (24 atoms, spin-polarised): 3.3 min (224 k-points) and 3.7 min (450 k-points) on 16 vCPUs.", "r²SCAN single point (24 atoms, 224 k-points, spin-polarised): 3.4 min on 16 vCPUs (Intel Xeon).", "Together these used 2.8 vCPU-hours."]}}